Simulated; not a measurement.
{"film": "amorphous GeO₂", "guest": "Zn", "charge": "+2", "method": "Plane-wave PAW DFT in our DFT code, at Γ, in fixed periodic cells with one added atom of the guest. Many starts were proposed by a learned potential, and r²SCAN found every structure here, with a cutoff of 330 eV, coarse grids and a held total spin. Energies are single points at those structures, with a free spin and the program's search for lower electronic states, in r²SCAN, r²SCAN+rVV10 and PBEsol at 570 eV, and in HSE06 and DD-PBE0 at 510 eV. (The cutoffs are smooth, and the program's warnings quote their upper ends, 10% higher.) Another method may prefer another site, spin or path than r²SCAN's. DD-PBE0 is PBE0 with 1/ε∞ of exact exchange, here 0.4. A full shell with a wide gap was tested for a magnetic state only in r²SCAN. There is no spin–orbit coupling, and no thermal or zero-point term. A cell's highest filled and lowest empty Kohn–Sham levels are given where they lie at the guest, shifted for its images, which can put them outside the gap.", "cells": "The film is modelled by 6 periodic cells, with no surface, which were chosen from 11 for a low energy and a wide gap. First the learned potential PET-MAD-S 1.6 quenched them from the melt at a median rate of about 60 K/ps, with springs to keep hot anions from pairing. r²SCAN, in an earlier build of our DFT code, then aged each by keeping whichever of over 100 local disturbances lowered it, and r²SCAN+rVV10 relaxed it to zero stress. This record uses 2 of them.", "check_against_measurements": "This film and charge haven't been checked. In the method's main check, which it missed, singly charged ions' barriers in SiO₂ and As₂Se₃ were about a quarter too low. Six looser comparisons were from 56% too low to 31% too high, and four disputed or doubtful measurements were missed by factors of 2 to 9.", "known_errors": "Cells' barriers scatter by a median 21% of their mean. A missed chain leaves a barrier too high, and a missed site too low. Searched twice as hard from another seed, 11 barriers under 2.8 eV moved by a mean of 7% (37% at worst). Higher ones are usually too high: 11 moved by a mean of 12% (39% at worst), mostly downwards. The RPA, at r²SCAN's structures, differed from 113 full shells' barriers by a mean of 4%, and VASP's r²SCAN from 14 barriers by 1%. In cells four times as large, 9 barriers at charge +1 moved by a mean of 1.4%, and 3 other saddles weren't found again. Real films have rarer and deeper traps, and other defects, than a few small cells do.", "film_alone": {"atoms_in_a_cell": {"Ge": 36, "O": 72}, "density_g_per_cm3": 3.45, "r²SCAN_permittivity_at_Γ_as_a_median_of_three_cells": {"static": 5.12, "optical": 2.5}, "gap_at_Γ_eV": {"r²SCAN": 4.08, "r²SCAN+rVV10": 4.04, "PBEsol": 3.39, "HSE06": 5.33, "DD-PBE0": 7.73}}, "definitions": "A cell's barrier is the highest top on the lowest chain of hops found that takes the guest from its lowest site to a site at least 10 Å away, and counts from the lowest site. The search, in r²SCAN, pulled the guest from the low sites in many directions, ran elastic bands between some of them, converged the saddles that mattered, and relaxed to both sides of each. The other methods were run only at the first site and r²SCAN's one or two highest tops, so they can miss their own highest. It's that atom's own barrier, with no field and no other defect. The charge is the whole cell's, and the barrier has no correction for its images. The film's strain energy is that of its atoms as they stand, with the guest taken away, over the untouched film. Its lasting change compares the last site with the first, each emptied and relaxed. Two of the film's atoms count as bonded up to 0.33 Å over their covalent radii's sum, unless both are Si, Ge, B or P and they share two or more N, O or C neighbours. A bond is listed as broken or made only if their distance also changes by over 0.5 Å, and a metal's contacts with metals, Si or Ge aren't listed.", "this_charge's_mean_energy_over_the_stablest_at_mid-gap_eV": {"r²SCAN": 0.0, "HSE06": 0.0}, "mean_barrier_eV": {"r²SCAN": 1.39, "r²SCAN+rVV10": 1.38, "PBEsol": 1.19, "HSE06": 1.41, "DD-PBE0": 1.54}, "methods_spread_percent_of_r²SCAN's": 25, "methods_agree_on_the_cells'_order": true, "rates": {"about": "log₁₀ of the rate a second of such a move, from each method's mean barrier, with an assumed prefactor of 10¹³ a second, no field, and the film and the charge unchanged. An error of 0.2 eV is 1.5 powers of ten at 400 °C.", "100 °C": {"r²SCAN": -5.8, "r²SCAN+rVV10": -5.6, "PBEsol": -3.1, "HSE06": -6.0, "DD-PBE0": -7.8, "r²SCAN's_slowest_and_fastest_cells": [-8.3, -3.2]}, "400 °C": {"r²SCAN": 2.6, "r²SCAN+rVV10": 2.7, "PBEsol": 4.1, "HSE06": 2.4, "DD-PBE0": 1.5, "r²SCAN's_slowest_and_fastest_cells": [1.2, 4.0]}}, "by_cell": {"cell 1": {"search": "179 pulls and 25 bands met 44 sites and 9 converged saddles, in 5,822 force calls, of which the last 3,862 gained little or nothing.", "barrier_eV": {"r²SCAN": 1.2, "r²SCAN+rVV10": 1.21, "PBEsol": 1.06, "HSE06": 1.17, "DD-PBE0": 1.33}, "r²SCAN": {"lowest_site": {"film's_bonds_changed": "none", "neighbours_Å": "O 1.96, O 2.01, O 2.03, O 2.04, O 2.15", "guest's_Bader_charge_e": 1.4, "cell's_moment_μB": 0, "film's_strain_energy_eV": 1.66, "atoms_within_3.6_Å_of_the_guest_xyz": "O -0.49 1.64 0.95; O -1.48 -1.32 0.34; O 1.15 -0.44 1.62; O 1.16 -1.39 -0.94; O -0.17 0.72 -2.02; O 2.82 0.81 -0.02; O -2.56 1.22 -0.84; Ge 2.72 -0.52 -1.15; Ge -1.93 0.50 -2.30; Ge -1.82 2.49 0.08; Ge 2.58 0.63 1.72; Ge 0.83 -1.98 2.43; Ge -1.97 -2.37 -1.06; Ge -2.15 -1.42 2.02; Ge 0.93 -3.12 -0.54; Ge 0.19 2.43 2.44; O -2.26 -1.21 -2.34; Ge 0.96 0.39 -3.39; O -0.78 -1.74 3.03; O -2.85 0.14 2.19; O 1.00 -3.23 1.22"}, "highest_top": {"distance_from_the_lowest_site_Å": 5.0, "film's_bonds_changed_since_then": "none", "neighbours_Å": "O 2.00, O 2.01, O 2.01, O 2.05", "guest's_Bader_charge_e": 1.4, "cell's_moment_μB": 0, "film's_strain_energy_eV": 2.28, "atoms_within_3.6_Å_of_the_guest_xyz": "O 0.95 -0.79 -1.57; O -0.08 1.41 1.43; O 1.38 -0.66 1.30; O -1.07 0.77 -1.57; Ge -0.43 -0.49 -2.67; Ge 0.71 0.30 2.65; O -2.30 -1.19 1.28; Ge 0.01 3.02 0.57; O 1.35 2.76 -0.51; Ge -2.35 2.03 -1.20; Ge 2.89 -1.55 0.87; O -0.50 -0.73 3.30; O -1.32 -1.95 -2.50; O -3.32 1.13 -0.13; Ge 2.66 -0.93 -2.11; O -1.47 3.21 -0.30"}, "hops": [{"top_eV": 1.03, "neighbours_at_the_top_Å": "O 1.93, O 1.95, O 1.97, O 2.08", "next_site_eV": 0.68, "neighbours_there_Å": "O 1.94, O 2.00, O 2.09, O 2.12, O 2.20", "guest_moves_Å": 3.6, "film's_largest_move_Å": 1.2, "lesser_sites_passed": 1}, {"top_eV": 1.2, "neighbours_at_the_top_Å": "O 2.00, O 2.01, O 2.01, O 2.05", "next_site_eV": 0.94, "neighbours_there_Å": "O 2.05, O 2.09, O 2.12, O 2.13, O 2.15", "guest_moves_Å": 2.5, "film's_largest_move_Å": 1.3, "lesser_sites_passed": 1}, {"top_eV": 1.08, "neighbours_at_the_top_Å": "O 1.95, O 1.99, O 2.03, O 2.43", "next_site_eV": 0.52, "neighbours_there_Å": "O 2.03, O 2.10, O 2.14, O 2.17, O 2.20", "guest_moves_Å": 2.7, "film's_largest_move_Å": 1.2, "lesser_sites_passed": 1}, {"top_eV": 0.96, "neighbours_at_the_top_Å": "O 1.94, O 2.02, O 2.04", "next_site_eV": 0.12, "neighbours_there_Å": "O 1.94, O 2.02, O 2.06, O 2.16, O 2.42", "guest_moves_Å": 4.4, "film's_largest_move_Å": 0.7, "lesser_sites_passed": 1}, {"top_eV": 0.78, "top_is": "a site with next to no barrier beside it", "neighbours_at_the_top_Å": "O 1.98, O 2.10, O 2.12, O 2.30", "next_site_eV": 0.78, "neighbours_there_Å": "O 1.98, O 2.10, O 2.12, O 2.30", "guest_moves_Å": 2.2, "film's_largest_move_Å": 0.5}], "film's_bonds_changed_at_the_end": "none", "lasting_change_in_the_film_eV": 0.0}}, "cell 2": {"search": "169 pulls and 21 bands met 58 sites and 18 converged saddles, in 6,962 force calls, of which the last 4,057 gained little or nothing.", "barrier_eV": {"r²SCAN": 1.58, "r²SCAN+rVV10": 1.56, "PBEsol": 1.31, "HSE06": 1.65, "DD-PBE0": 1.75}, "r²SCAN": {"lowest_site": {"film's_bonds_changed": "none", "neighbours_Å": "O 1.95, O 2.04, O 2.09, O 2.11, O 2.16", "guest's_Bader_charge_e": 1.4, "cell's_moment_μB": 0, "film's_strain_energy_eV": 1.91, "atoms_within_3.6_Å_of_the_guest_xyz": "O 0.25 -1.92 0.26; O 1.69 1.13 -0.09; O -0.97 -0.11 -1.85; O 0.29 0.71 1.97; O -2.11 0.05 0.46; Ge -2.54 0.51 -1.23; Ge 1.51 1.93 1.53; O 1.42 -0.92 -2.58; Ge -1.34 -2.82 0.39; Ge 1.66 -2.39 1.34; O 2.81 -1.10 1.11; Ge -0.22 -1.41 -2.92; Ge 3.25 0.14 -0.07; O -2.52 -2.23 -0.74"}, "highest_top": {"distance_from_the_lowest_site_Å": 2.1, "film's_bonds_changed_since_then": {"made": {"Ge–O": 1}}, "neighbours_Å": "O 1.86, O 1.98, O 2.08, O 2.11, Ge 2.49", "guest's_Bader_charge_e": 1.35, "cell's_moment_μB": 0, "film's_strain_energy_eV": 3.17, "atoms_within_3.6_Å_of_the_guest_xyz": "O -0.45 1.76 0.37; O 0.21 -1.84 0.69; O -0.44 -1.11 -1.69; O 1.91 -0.47 -0.74; Ge 1.01 -2.03 -1.03; O -0.28 0.28 2.72; Ge -1.13 1.63 2.03; O 1.08 1.90 -1.88; Ge 0.84 2.77 -0.38; O -2.50 -1.72 0.13; Ge -1.39 -2.48 1.26; O -2.86 0.66 -1.24; Ge -2.06 -1.92 -1.54; Ge 2.52 0.83 -1.87; O 2.13 2.40 0.72; O -2.75 1.26 1.62"}, "hops": [{"top_eV": 1.58, "neighbours_at_the_top_Å": "O 1.86, O 1.98, O 2.08, O 2.11, Ge 2.49", "next_site_eV": 0.39, "neighbours_there_Å": "O 2.07, O 2.09, O 2.12, O 2.15", "guest_moves_Å": 4.3, "film's_largest_move_Å": 0.5, "lesser_sites_passed": 1}, {"top_eV": 0.82, "neighbours_at_the_top_Å": "O 1.99, O 2.04, O 2.11", "next_site_eV": 0.1, "neighbours_there_Å": "O 1.95, O 2.00, O 2.15, O 2.16, O 2.17", "guest_moves_Å": 3.6, "film's_largest_move_Å": 0.6}, {"top_eV": 0.97, "neighbours_at_the_top_Å": "O 1.95, O 1.97, O 2.00, O 2.16", "next_site_eV": 0.27, "neighbours_there_Å": "O 2.00, O 2.05, O 2.14, O 2.17, O 2.20", "guest_moves_Å": 4.2, "film's_largest_move_Å": 0.9, "lesser_sites_passed": 2}, {"top_eV": 1.04, "neighbours_at_the_top_Å": "O 1.91, O 1.94, O 2.06", "next_site_eV": 0.67, "neighbours_there_Å": "O 2.01, O 2.01, O 2.04, O 2.10", "guest_moves_Å": 3.1, "film's_largest_move_Å": 1.1}], "film's_bonds_changed_at_the_end": "none", "lasting_change_in_the_film_eV": 0.0}}}, "run_times": ["further relaxations at one charge, in r²SCAN at the searches' cutoff, in our DFT code, 2 runs (109 atoms): 1,158 to 1,198 s each on 8 vCPUs (AMD EPYC).", "a stretch of the search for hops, in r²SCAN at the searches' cutoff, in our DFT code, 4 runs (109 atoms): 3 to 7,540 s each on 16 vCPUs (AMD EPYC, Intel Xeon).", "bands that could complete a lower chain, in r²SCAN at the searches' cutoff, in our DFT code, 2 runs (109 atoms): 35 to 41 s each on one H100.", "single points in r²SCAN, with the search for lower states, in our DFT code, 6 runs (108 to 109 atoms): 98 to 323 s each on 8 vCPUs (AMD EPYC, AMD EPYC 9755).", "single points in r²SCAN, then r²SCAN+rVV10, then PBEsol, with the search for lower states, in our DFT code, 5 runs (109 atoms): 93 to 119 s each on 8 vCPUs (AMD EPYC, AMD EPYC 9755).", "single points in HSE06, then DD-PBE0, with the search for lower states, in our DFT code, 5 runs (109 atoms): 16 to 23 s each on one H100.", "relaxations of the film with the guest taken out, in r²SCAN at the searches' cutoff, in our DFT code, 2 runs (108 atoms): 228 to 230 s each on 4 vCPUs (AMD EPYC 9755)."]}